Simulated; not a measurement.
{"formula": "RbCu(BF4)2", "space_group": "R-3", "property": "band gap", "method": {"name": "HSE06, without phonons or spin–orbit coupling, but for the values that name the coupling", "program": "dft"}, "notes": ["Coordinates of k are in the reciprocal axes of the conventional cell."], "values": {"band_gap_eV": 4.33, "gap_type": "indirect, but nearly direct", "valence_top_at": "zone-boundary point k = (0.5, 0, 0.5)", "conduction_bottom_at": "Γ", "least_direct_gap_eV": 4.35, "least_direct_gap_at": "Γ", "band_gap_with_spin_orbit_eV": 4.29}, "structure": {"cell": {"a": 4.956, "c": 22.611}, "sites": [["Rb", "3a", 0, 0, 0], ["Cu", "3b", 0, 0, 0.5], ["B", "6c", 0, 0, 0.2443], ["F", "6c", 0, 0, 0.3066], ["F", "18f", -0.0006, 0.2679, 0.2247]], "relaxed_in": "r²SCAN", "starting_structure": "a calculated one from the Alexandria database"}, "ground_state": {"method": "r²SCAN", "program": "dft", "energy_above_hull_meV_per_atom": 53, "band_gap_eV": 2.17, "magnetic_order": "none"}, "notes_on_the_results": {"notes": ["The gap with spin–orbit coupling is HSE06's, less the 0.04 eV that the coupling takes from the gap in r²SCAN on this structure."], "on_the_method": {"known_error": "In our tests on ten ionic halides to which it gave 4 to 6 eV, HSE06 was 1.1 to 2.6 eV narrower than the measured band gap."}}, "run_times": {"this_property": ["HSE06 single point with band energies (12 atoms, 64 k-points, bands at 2 k-points): 18 s on 16 vCPUs (Intel Xeon).", "r²SCAN+SOC single point with band energies (12 atoms, 64 k-points, with a search for the band edges over many further k-points): 10 s on 16 vCPUs (Intel Xeon).", "Together these used 7.5 vCPU-minutes.", "Of these, the runs added for a study of the band edges with spin–orbit coupling (methods run: r²SCAN+SOC) used 2.7 vCPU-minutes.", "A calculation may also rest on runs that weren't added for it."]}}